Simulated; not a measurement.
{"formula": "CoCl2", "space_group": "R-3m", "property": "Bader charges", "method": {"name": "r²SCAN+U+rVV10 (U = 2.3 eV on Co), with Bader's analysis of the density", "program": "our DFT code", "known_error": "In our tests on over 100 crystals, our DFT code's and VASP's mean charges of an element differed by 0.01 e in the median, and by about 0.3 e at most, in perchlorates, where our DFT code's match a calculation with all the electrons."}, "notes": ["A Bader charge is not an oxidation state: in a salt it's usually smaller, and in an alloy it also counts how the atoms share the space.", "Our own script averages the atoms' charges, and gives any maximum of the density on a bond between two like atoms of a non-metal or metalloid to those atoms.", "The remaining notes are on the crystal's structure and ground state.", "In our tests on five chlorides and bromides, the gap in r²SCAN with a U was up to 1.5 eV too narrow.", "r²SCAN+U+rVV10 can choose the wrong magnetic order, or give one to a crystal that really has none."], "structure": {"cell": {"a": 3.555, "c": 17.174}, "sites": [["Co", "3a", 0, 0, 0], ["Cl", "6c", 0, 0, 0.2559]], "relaxed_in": "r²SCAN+U+rVV10 (U = 2.3 eV on Co)", "starting_structure": "a measured one from the Crystallography Open Database"}, "values": {"mean_charges_e": {"Co": 1.27, "Cl": -0.63}, "mean_basin_volumes_Å3": {"Co": 10.4, "Cl": 26.1}}, "ground_state": {"method": "r²SCAN+U+rVV10", "program": "our DFT code", "energy_above_hull_meV_per_atom": 0, "magnetic_order": "antiferromagnetic"}, "run_times": {"this_property": ["Our DFT code, r²SCAN+U+rVV10 single point with Bader charges (6 atoms, 392 k-points, spin-polarised): 15 s on 4 vCPUs (AMD EPYC)."]}}